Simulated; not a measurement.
{"material": "amorphous SiO₂/largely crystalline HfO₂ with an oxide layer of 50% Ba and 50% Tl, at 10.9×10¹⁴ cations/cm²", "family": "thinner and thicker dipole layers between amorphous silica and largely crystalline hafnia", "design": {"dopant": "Tl", "codopant": "Ba", "share": 50, "cations": 12}, "added_cations_1e14_per_cm2": {"Ba": 5.44, "Tl": 5.44}, "method": "Learned potentials made this structure. NEP89 quenched the two films, and PET-MAD relaxed them, and then, with every mass set to 25 u, melted the middle of the stack at 5000 K, held it at 3200 K for 4.5 ps, cooled it to 1400 K in 9 ps and then to 100 K, and relaxed it. r²SCAN at 500 eV (PAW, Γ point, dipole correction) then relaxed it for up to 12 steps, towards 0.12 eV/Å. Atoms tagged 0 stayed where the potentials put them, and those tagged 2 moved as one body. The undoped stacks' and crystalline oxides' values were calculated beforehand in the DFT code, with the same PAW files. A threshold shift is the vacuum step of a blank, which is the same stack with a layer of HfO₂, less this stack's. The blank's layer has as many cations as this one. What HSE06 adds to the blank is taken from a blank with eight. No cell was tested for whether bonds still join the silica to the hafnia.", "check_against_measurements": "At this dose the method failed its check. With La, Al and Y, mean shifts from the blank were 0.37 V off, where predicting no shift gives 0.29, though the three came out in the measured order. From the stack with no layer, which wasn't the check's zero, they were 0.20 V off. The measured values were interpolated or scaled from other doses, and the other elements and quantities are unchecked at this one. No measured shift was compared for Ba. No measured shift was compared for Tl.", "limits": "There is no silicon channel, gate metal or fixed charge, and the layer was put at the interface by hand. The potentials have no explicit long-range electrostatics. PET-MAD's energies favour large dipoles more than r²SCAN's do, so it probably exaggerates differences between layers. The slab's free faces can set its gap. The melt's height is fixed by an assumed volume for each oxide, which the added thickness mostly repeats.", "note": "This is one small glass. Its step scatters from glass to glass by 0.6 to 1.2 V, depending on the layer, so only the mean of many is a prediction. A state's shares are as the DFT code divides it among the atoms, and another division would give other shares.", "zero_of_the_shifts": "The blank only adds HfO₂ to HfO₂, which should shift nothing, yet its vacuum step lies 0.41 ± 0.05 V from that of the stack with no layer, for an unknown cause. So the zero of these shifts is unsure by about that much, and those from the blank were mostly more negative than the measured ones.", "threshold_shift_of_all_cells_V": {"mean": -1.543, "standard_error": 0.081, "cells": 124, "mean_from_the_stack_with_no_layer": -1.138}, "r2SCAN": {"vacuum_step_hafnia_less_silica_eV": 1.635, "slab_gap_eV": 1.907, "highest_filled_state_shares": {"O": 0.67, "Si": 0.0, "Hf": 0.03, "Ba": 0.04, "Tl": 0.26}, "lowest_empty_state_shares": {"O": 0.43, "Si": 0.05, "Hf": 0.0, "Ba": 0.0, "Tl": 0.52}, "threshold_shift_V": -3.308, "largest_force_left_eV_per_angstrom": 0.104, "dopants": {"Ba": {"effective_coordination_number": 5.25, "oxygen_bond_angstrom": 2.685, "share_of_its_oxygens_on_Si": 0.36, "share_of_its_oxygens_on_Hf": 0.64}, "Tl": {"effective_coordination_number": 3.25, "oxygen_bond_angstrom": 2.584, "share_of_its_oxygens_on_Si": 0.81, "share_of_its_oxygens_on_Hf": 0.19}}, "Si_O_Si_bridges": 44, "oxygens_on_one_Si": 8, "O_O_bonds": 0}, "structure_from_the_learned_potentials": {"cell_angstrom": [10.5, 10.5, 31.0], "elements": "O O O O O Si Si O Si Si Si Si O O O O O O Si O O O Si O Si Si O Si Si O O O O O O Si O O O O Si O O O O Si Si Si O O O Si Si Si O O O O O O O Si O O O Si O O Si Si O O Hf O O O Hf Hf O O O O Hf O O Hf O O Hf O Hf O O O Hf O O O O O Hf Hf O O O O O O O Hf O O O O O O O Hf Hf Hf Hf O O O O O Hf O O Hf Hf O O Hf Hf O O Hf Hf O Hf Hf O O O O O Ba O Tl O Tl O Tl Ba O Ba Tl Tl Ba Ba Ba O Tl O", "tags": "000111011101001011000011101100111010001100010100101011000010011110001111122112112121112111222211122221122222211211121122211122222212112112111221111111111111111111111", "positions_angstrom": [[0.65, 7.372, 8.703], [7.923, 1.244, 8.932], [8.606, 9.774, 5.919], [1.707, 5.634, 13.865], [2.998, 9.392, 10.497], [7.785, 6.795, 10.093], [7.054, 9.508, 6.362], [6.466, 7.05, 10.978], [7.935, 2.827, 9.336], [6.759, 4.706, 13.955], [3.577, 5.791, 7.294], [3.365, 8.896, 12.118], [9.646, 9.429, 8.227], [1.666, 3.479, 5.367], [8.856, 7.991, 10.202], [0.365, 2.667, 7.465], [10.378, 4.382, 12.365], [4.55, 5.23, 10.707], [6.63, 6.561, 7.097], [2.725, 1.775, 6.989], [2.504, 6.864, 6.695], [7.392, 6.573, 8.542], [2.883, 2.41, 11.5], [1.917, 1.092, 11.432], [5.527, 2.655, 15.936], [6.426, 0.661, 8.669], [5.574, 0.522, 10.018], [8.971, 4.305, 11.611], [10.016, 9.482, 6.659], [9.395, 3.806, 5.594], [9.045, 3.104, 10.497], [8.596, 5.554, 10.681], [4.296, 10.0, 12.778], [0.58, 0.2, 6.476], [6.886, 1.215, 12.273], [1.262, 1.297, 7.478], [8.175, 3.65, 7.907], [7.003, 2.709, 5.668], [6.5, 2.949, 10.164], [4.628, 1.338, 15.637], [0.353, 3.848, 6.318], [1.536, 0.612, 8.907], [5.041, 6.431, 7.386], [4.441, 2.152, 11.756], [3.737, 4.37, 6.548], [5.21, 6.319, 11.71], [5.783, 1.675, 5.977], [3.136, 2.977, 5.983], [6.129, 3.278, 14.452], [4.432, 2.27, 5.25], [1.98, 8.826, 12.894], [7.929, 3.869, 6.321], [3.055, 4.872, 10.201], [1.702, 10.389, 10.366], [6.676, 9.743, 7.935], [6.801, 7.912, 6.192], [5.627, 1.62, 7.612], [6.175, 0.134, 5.535], [5.637, 5.565, 13.075], [0.434, 5.36, 6.935], [0.163, 8.031, 6.242], [10.167, 8.504, 9.431], [0.407, 9.438, 10.521], [4.72, 3.898, 16.625], [4.124, 7.448, 12.041], [0.928, 6.899, 7.148], [2.892, 5.455, 8.725], [7.207, 5.324, 6.21], [5.887, 1.722, 11.16], [1.454, 4.733, 12.61], [2.801, 3.265, 10.117], [1.947, 5.459, 11.211], [1.562, 0.442, 21.594], [1.528, 0.198, 23.737], [10.272, 8.303, 25.747], [6.775, 6.557, 21.985], [6.748, 7.646, 20.088], [3.275, 1.615, 24.22], [0.064, 9.545, 21.333], [10.273, 1.458, 22.117], [6.776, 0.245, 25.692], [1.343, 1.494, 19.952], [10.273, 6.863, 24.224], [5.231, 1.316, 19.962], [1.716, 6.689, 16.779], [8.532, 5.185, 21.624], [5.024, 7.978, 23.933], [6.776, 3.924, 22.053], [10.303, 2.872, 19.973], [8.544, 1.319, 20.029], [5.024, 9.451, 25.322], [8.535, 5.449, 23.738], [3.274, 0.245, 25.693], [8.521, 7.975, 23.936], [1.699, 8.589, 17.261], [3.303, 1.473, 22.12], [10.293, 4.135, 21.746], [6.77, 8.304, 25.75], [5.024, 2.729, 23.93], [6.776, 5.494, 25.692], [5.024, 4.2, 25.321], [1.508, 5.322, 21.495], [8.191, 8.97, 20.677], [10.277, 5.494, 25.697], [3.274, 5.496, 25.695], [3.275, 8.305, 25.748], [8.535, 0.198, 23.738], [1.527, 5.448, 23.738], [10.276, 0.243, 25.695], [10.087, 7.873, 20.296], [10.161, 6.652, 22.074], [8.525, 2.726, 23.935], [3.23, 4.247, 21.37], [1.526, 7.029, 20.277], [6.831, 2.226, 16.826], [1.524, 7.976, 23.937], [8.542, 6.476, 19.965], [3.403, 7.917, 20.453], [3.273, 6.866, 24.222], [6.772, 6.865, 24.224], [1.525, 9.45, 25.323], [3.335, 6.659, 22.134], [8.369, 3.853, 19.992], [6.729, 7.849, 18.128], [5.029, 0.202, 23.737], [10.276, 3.054, 25.744], [8.525, 9.449, 25.322], [6.773, 3.055, 25.746], [1.527, 2.726, 23.933], [1.527, 4.2, 25.322], [8.75, 0.136, 21.617], [3.277, 3.054, 25.747], [3.066, 9.536, 21.582], [5.012, 5.146, 21.551], [6.774, 1.616, 24.222], [5.342, 9.06, 20.556], [3.37, 8.897, 16.087], [8.528, 4.2, 25.322], [4.843, 0.23, 21.588], [6.802, 1.082, 22.063], [6.823, 2.6, 20.53], [10.276, 1.613, 24.221], [5.026, 5.451, 23.736], [5.56, 4.007, 19.833], [2.953, 8.979, 18.812], [7.26, 5.588, 15.162], [1.13, 4.423, 19.643], [7.027, 4.809, 17.758], [7.87, 4.184, 12.804], [10.496, 5.31, 17.565], [2.262, 3.288, 12.716], [8.487, 7.76, 16.398], [10.172, 2.778, 18.022], [8.403, 1.857, 13.939], [3.307, 3.094, 18.965], [0.688, 9.924, 16.174], [2.431, 0.369, 14.609], [6.097, 10.056, 14.089], [0.17, 7.604, 13.733], [5.1, 9.971, 17.675], [9.273, 0.637, 17.434], [3.7, 6.284, 15.379], [10.38, 8.484, 18.451], [3.847, 9.223, 8.085], [4.91, 6.551, 20.015]]}, "structure_after_r2SCAN": {"cell_angstrom": [10.5, 10.5, 31.0], "elements": "O O O O O Si Si O Si Si Si Si O O O O O O Si O O O Si O Si Si O Si Si O O O O O O Si O O O O Si O O O O Si Si Si O O O Si Si Si O O O O O O O Si O O O Si O O Si Si O O Hf O O O Hf Hf O O O O Hf O O Hf O O Hf O Hf O O O Hf O O O O O Hf Hf O O O O O O O Hf O O O O O O O Hf Hf Hf Hf O O O O O Hf O O Hf Hf O O Hf Hf O O Hf Hf O Hf Hf O O O O O Ba O Tl O Tl O Tl Ba O Ba Tl Tl Ba Ba Ba O Tl O", "tags": "000111011101001011000011101100111010001100010100101011000010011110001111122112112121112111222211122221122222211211121122211122222212112112111221111111111111111111111", "positions_angstrom": [[0.65, 7.372, 8.703], [7.923, 1.244, 8.932], [8.606, 9.774, 5.919], [1.86, 5.588, 13.852], [3.037, 9.398, 10.395], [7.852, 6.773, 10.08], [7.054, 9.508, 6.362], [6.556, 6.967, 10.994], [7.95, 2.824, 9.347], [6.795, 4.805, 13.863], [3.577, 5.791, 7.294], [3.444, 8.915, 12.027], [9.646, 9.429, 8.227], [1.666, 3.479, 5.367], [8.851, 8.023, 10.188], [0.365, 2.667, 7.465], [10.422, 4.405, 12.36], [4.606, 5.201, 10.656], [6.63, 6.561, 7.097], [2.725, 1.775, 6.989], [2.504, 6.864, 6.695], [7.392, 6.573, 8.542], [2.926, 2.406, 11.457], [1.975, 1.082, 11.4], [5.567, 2.755, 15.787], [6.426, 0.661, 8.669], [5.585, 0.538, 10.016], [9.04, 4.339, 11.56], [10.016, 9.482, 6.659], [9.395, 3.806, 5.594], [9.081, 3.098, 10.481], [8.768, 5.554, 10.538], [4.448, 9.991, 12.605], [0.58, 0.2, 6.476], [6.947, 1.255, 12.261], [1.262, 1.297, 7.478], [8.175, 3.65, 7.907], [7.003, 2.709, 5.668], [6.514, 2.958, 10.146], [4.652, 1.463, 15.457], [0.353, 3.848, 6.318], [1.536, 0.612, 8.907], [5.041, 6.431, 7.386], [4.475, 2.167, 11.758], [3.737, 4.37, 6.548], [5.231, 6.311, 11.663], [5.783, 1.675, 5.977], [3.136, 2.977, 5.983], [6.181, 3.369, 14.318], [4.432, 2.27, 5.25], [2.063, 8.886, 12.793], [7.929, 3.869, 6.321], [3.099, 4.85, 10.188], [1.729, 10.373, 10.364], [6.676, 9.743, 7.935], [6.801, 7.912, 6.192], [5.627, 1.62, 7.612], [6.175, 0.134, 5.535], [5.59, 5.641, 13.08], [0.434, 5.36, 6.935], [0.163, 8.031, 6.242], [10.175, 8.512, 9.44], [0.426, 9.443, 10.51], [4.797, 3.995, 16.506], [4.138, 7.45, 11.865], [0.928, 6.899, 7.148], [2.892, 5.455, 8.725], [7.207, 5.324, 6.21], [5.921, 1.728, 11.17], [1.509, 4.73, 12.6], [2.86, 3.243, 10.064], [1.99, 5.433, 11.185], [1.481, 0.694, 21.435], [1.451, 0.46, 23.572], [10.195, 8.565, 25.582], [6.707, 6.819, 21.805], [6.684, 7.869, 19.924], [3.198, 1.877, 24.056], [-0.012, 9.79, 21.166], [10.192, 1.712, 21.939], [6.7, 0.507, 25.527], [1.214, 1.69, 19.743], [10.196, 7.125, 24.059], [5.177, 1.542, 19.805], [1.537, 7.054, 16.34], [8.471, 5.452, 21.484], [4.947, 8.24, 23.768], [6.693, 4.177, 21.941], [10.224, 3.13, 19.845], [8.456, 1.56, 19.902], [4.948, 9.713, 25.157], [8.459, 5.712, 23.573], [3.198, 0.508, 25.528], [8.444, 8.238, 23.771], [1.668, 8.884, 17.076], [3.223, 1.721, 21.927], [10.238, 4.405, 21.59], [6.694, 8.566, 25.585], [4.947, 2.991, 23.765], [6.699, 5.756, 25.528], [4.948, 4.463, 25.156], [1.455, 5.579, 21.341], [8.129, 9.225, 20.451], [10.2, 5.756, 25.532], [3.198, 5.758, 25.53], [3.198, 8.568, 25.583], [8.459, 0.46, 23.573], [1.45, 5.71, 23.573], [10.2, 0.505, 25.53], [10.029, 8.125, 20.124], [10.09, 6.925, 21.897], [8.448, 2.989, 23.77], [3.174, 4.496, 21.232], [1.465, 7.261, 20.09], [6.898, 2.268, 16.604], [1.447, 8.238, 23.772], [8.486, 6.716, 19.79], [3.347, 8.151, 20.291], [3.196, 7.128, 24.057], [6.695, 7.127, 24.059], [1.448, 9.713, 25.158], [3.261, 6.915, 21.962], [8.294, 4.09, 19.91], [6.642, 8.028, 17.94], [4.952, 0.464, 23.572], [10.2, 3.316, 25.58], [8.448, 9.712, 25.158], [6.696, 3.317, 25.581], [1.451, 2.988, 23.768], [1.45, 4.462, 25.157], [8.677, 0.363, 21.468], [3.2, 3.316, 25.582], [2.981, 9.79, 21.377], [4.949, 5.397, 21.403], [6.697, 1.879, 24.057], [5.282, 9.291, 20.395], [3.387, 9.101, 15.918], [8.451, 4.462, 25.157], [4.764, 0.462, 21.436], [6.722, 1.315, 21.915], [6.754, 2.844, 20.439], [10.199, 1.875, 24.056], [4.949, 5.713, 23.571], [5.518, 4.248, 19.691], [2.939, 9.168, 18.616], [7.351, 5.676, 15.052], [1.101, 4.637, 19.485], [7.128, 4.879, 17.639], [7.867, 4.336, 12.67], [10.451, 5.644, 17.522], [2.276, 3.264, 12.66], [8.28, 7.978, 16.178], [9.934, 3.096, 17.906], [8.42, 1.973, 14.079], [3.276, 3.273, 18.899], [0.766, 10.322, 16.067], [2.494, 0.526, 14.42], [6.135, 10.14, 14.069], [0.367, 7.585, 14.024], [5.086, 10.21, 17.579], [9.296, 0.798, 17.437], [3.765, 6.494, 15.379], [10.367, 8.752, 18.271], [3.81, 9.276, 8.038], [4.844, 6.787, 19.844]]}, "run_times": ["melt and quench of 2 cells with the learned potential PET-MAD, 64 runs (165 atoms): 3,746 to 5,618 s each on 4 vCPUs (AMD EPYC).", "r²SCAN relaxation, 124 runs (165 atoms): 135 to 843 s each on 16 vCPUs (AMD EPYC, Intel Xeon).", "HSE06 single point, 4 runs (165 atoms): 507 to 550 s each on 16 vCPUs (AMD EPYC)."]}